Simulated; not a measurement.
{"formula": "Ca4Al6WO16", "space_group": "I-43m", "property": "relaxed structure and ground state", "method": {"name": "PBE0", "program": "dft", "in_general": "The crystal is relaxed with density functional theory in a plane-wave PAW code, using PBE0, a hybrid functional with a quarter of exact exchange, with spin. DFT starts from a learned potential's guess (PET-MAD or PET-OMat) where that lies near the starting structure, and from the starting structure too where the guess goes far. A few collinear magnetic orders are tried wherever a moment survives, and the relaxation keeps the starting symmetry unless such an order lowers it. All this is at 0 K, for perfectly ordered crystals, without zero-point energy, spin–orbit coupling, a Hubbard U or long-range dispersion forces. Here r²SCAN relaxes each crystal first and searches its magnetic orders. PBE0 then relaxes it again on a coarser k-mesh, and its energy is corrected to the usual mesh by the change that r²SCAN shows between the two. In HSE06, where we tested it, that leaves an error of about 2 meV per atom in an insulator, and up to 20 in a metal. Where both functionals give a crystal no moments and a gap of over 0.15 eV, and r²SCAN shows that the coarser mesh displaces its structure, that is corrected in the same way."}, "structure": {"cell": {"a": 9.374}, "sites": [["Ca", "8c", 0.2483, 0.2483, 0.2483], ["Al", "12d", 0.25, 0.5, 0], ["W", "2a", 0, 0, 0], ["O", "8c", 0.1087, 0.1087, 0.1087], ["O", "24g", 0.1541, 0.1541, 0.5418]], "relaxed_in": "PBE0", "starting_structure": "a calculated one from the Materials Project", "before_relaxation": {"space_group": "I-43m", "cell": {"a": 9.46}, "sites": [["Ca", "8c", 0.249, 0.249, 0.249], ["Al", "12d", 0.25, 0.5, 0], ["W", "2a", 0, 0, 0], ["O", "8c", 0.1104, 0.1104, 0.1104], ["O", "24g", 0.1534, 0.1534, 0.5437]]}}, "values": {"volume_Å3_per_atom": 15.25, "density_g_per_cm3": 3.07, "formation_energy_eV_per_atom": -3.044, "band_gap_eV": 6.29, "least_direct_gap_eV": 6.29, "magnetic_order": "none"}, "notes_on_the_results": {"notes": ["Relaxed Ca₄Al₆WO₁₆: space group I-43m, 27 atoms in the primitive cell, 15.25 Å³ per atom, 3.07 g/cm³", "Neighbours: Ca has 7 O (1 at 2.27, 3 at 2.33 and 3 at 3.02 Å). Al has 4 O at 1.75 Å [AlO₄ tetrahedron, angles 105 to 118°]. W has 4 O at 1.77 Å [WO₄ tetrahedron]. O1 has 1 W at 1.77 Å and 1 Ca at 2.27 Å. O2 has 2 Al at 1.75 Å (143° apart) and 2 Ca at 2.33 and 3.02 Å. The shortest Al–Al distance is 3.31 Å and Ca–Al 3.31 Å.", "Formation energy: −3.044 eV per atom, from fcc Ca (space group Fm-3m), fcc Al (space group Fm-3m), bcc W (space group Im-3m) and O₂ molecules.", "Magnetism: no moments.", "r²SCAN had relaxed the crystal to 15.20 Å³ per atom.", "Band gap (PBE0): 6.29 eV, direct, at Γ. On this structure r²SCAN's gap is 4.49 eV, and direct."]}, "run_times": {"this_calculation": ["The learned potential PET-MAD, first guess at the structure, which DFT may not use (27 atoms): 17 s on 4 vCPUs (AMD EPYC).", "r²SCAN single point, 4 runs (27 atoms): from 7 s (2×2×2 k-mesh) to 25 s (3×3×3 k-mesh, spin-polarised) on 4 vCPUs (AMD EPYC), summing to 72 s.", "r²SCAN relaxation (27 atoms, 3×3×3 k-mesh, 5 steps): 23 s on 4 vCPUs (AMD EPYC).", "PBE0 relaxation (27 atoms, 2×2×2 k-mesh, 5 steps): 39 s on 16 vCPUs (AMD EPYC).", "r²SCAN single point with band energies (27 atoms, 3×3×3 k-mesh, bands at 22 k-points): 7 s on 16 vCPUs (AMD EPYC).", "r²SCAN single point with band energies (27 atoms, 3×3×3 k-mesh, bands at 2 k-points): 13 s on 4 vCPUs (AMD EPYC).", "PBE0 single point (27 atoms, 3×3×3 k-mesh): 34 s on 16 vCPUs (AMD EPYC).", "Together these used 30 vCPU-minutes."]}}